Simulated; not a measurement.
{"film": "amorphous Ga–Zn oxide (Ga:Zn = 2:1)", "defect": "one added H", "method": "Plane-wave PAW DFT in VASP 6.6.1, with the potentials In_d, Ga_d_GW, Zn, O and H, at 450 eV, in a periodic amorphous cell of about 72 metal atoms, made self-consistent at the one k-point (¼, ¼, ¼). Each run begins with a rough one in PBEsol, which in a charged cell gives a BRMIX warning, as it starts from neutral atoms. Every run is a single point at a structure that r²SCAN relaxed in our DFT code, in a cell that a learned potential had quenched. A defect's structure is a minimum from a search about one site. It needn't be the lowest there, nor its charge the stable one. The cell has one defect for about 100 O, and a uniform background cancels any charge. Its O are matched to the perfect film's by the least movement, which also names any vacant site, and a distance from the defect is from the nearest of that site and its H. r²SCAN and LAK are meta-GGAs, and HSE06 is a screened hybrid. A shift is a core electron's binding energy, as XPS sees it, less its element's mean in the perfect cell. An initial-state shift has no hole, and is that of the depth of r²SCAN's 1s level, for the metals too. A shift with the hole comes from the cost in total energy of taking an electron from one atom's O 1s, In 3d, Ga 2p or Zn 2p shell and out of the cell, while the valence electrons relax, without spin, and the atoms and the other core electrons are held. That cost less the 1s level's depth is set against its mean over eight O, or two atoms of that metal, drawn at random from the perfect cell, and the difference is added to the initial-state shift. A defect's cell is aligned with the perfect one on the levels of the half of the atoms that lie furthest from the defect. The atoms described are any hydroxyl's O, the nearest metal to any H on metal and, where electrons are trapped, the nearby metal or pair of metals whose spheres gain most s electrons in r²SCAN. Beside an H, those must also match the metals that hold the electrons in our DFT code. If that leaves no O or no metal, the most changed one is added, which is that within 4 Å whose 1s level the defect moves most, up or down. In, Ga and Zn count as bonded to O within 2.65, 2.35 and 2.5 Å, and to H within 2.45, 2.2 and 2.25, and H to O within 1.3.", "film's_making": "The film is modelled by 8 cubic, periodic and stoichiometric cells of 168 atoms, with no surface and no hydrogen of their own. A learned potential cooled each from a melt, at 10 K/ps from 1,900 to 700 K, at no pressure. r²SCAN relaxed the cells to zero pressure, though a cube keeps a shear stress of about 1 GPa, and aged them: it put a vacancy (neutral, and +2) or a proton at each O, or a hydride beside each metal atom, relaxed, undid that and relaxed again, and kept any form that was over 0.04 eV lower with no O–O or metal–metal bond. A wider search can still find lower ones. A sputtered or ALD film isn't made so, and its structure may differ.", "known_errors": "An initial-state shift can have the wrong sign beside a defect: in our first 450 or so defects, r²SCAN's hole added 0.4 to 1.0 eV at a hydroxyl, and took 0.3 to 1.0 eV from a metal with trapped electrons, 0.2 ± 0.1 from a hydride's metal and 0.1 ± 0.2 from an O beside a vacancy. Beside a charged defect that was alone, with no free carriers, the shifts would be roughly 0.2 eV higher for each positive charge and lower for each negative one, which can be 100% of them, and that isn't added. The few drawn atoms leave the zero of the shifts with a hole unsure by about 0.04 eV, or 8% of a shift of 0.5 eV. In five defects' cells, a cutoff of 600 eV or four k-points moved r²SCAN's shifts by at most 0.01 eV, or 2% of their mean size. Between gases, such shifts were within about 5% of those of PySCF with all electrons, though each metal had only two or three gases. No larger cell was tried, and no second code has repeated a film.", "lab_check": "Against hydroxyls' measured O 1s shifts in eight crystalline hydroxides and oxyhydroxides, r²SCAN's were 14% (0.16 eV) off on average, mostly too small, which passes our bar of 25%. LAK's and HSE06's were 12% off. In amorphous InGaZnO₄, ZnGa₂O₄ and ZnAl₂O₄, seven separations of O 1s from a metal's line, less the same in that metal's own oxide, were 92% (0.23 eV) off in r²SCAN, which misses that bar, though the sources themselves scatter by 0.1 to 0.3 eV. The shifts of metal–metal bonds in GaSe and InSe had the right sign and were 33% too small, but are too few for a test. No shift at a vacancy or a hydride was checked.", "series": "XPS shifts: added H atoms in amorphous Ga–Zn oxide (Ga:Zn = 2:1)", "cell": {"name": "cell 2, site 156", "atoms_with_no_defect": "Ga48 Zn24 O96", "side_Å": 12.77, "film's_density_g/cm³": 5.08}, "charge": "+1", "hydrogen_is": "a hydroxyl", "atoms_within_4_Å_of_the_defect_or_described_below,_by_their_numbers_in_this_cell,_xyz_in_Å": "H 168: 0.00 0.00 0.00; O 138: -0.86 -0.11 -0.51; O 152: 1.29 0.01 1.18; Ga 47: -0.26 -1.04 -2.12; Zn 50: -1.72 1.79 -0.31; O 147: -0.14 2.45 0.61; O 89: 1.53 -0.46 -1.98; Zn 68: -1.78 -1.78 0.39; Ga 37: 0.48 1.59 2.16; Ga 2: 0.80 -1.51 2.16; O 136: -0.60 -2.58 1.66; O 162: -0.74 -2.69 -1.46; O 100: -0.42 -0.01 3.18; Ga 38: 3.11 0.86 0.95; Ga 13: 2.22 1.23 -2.26; O 80: 3.15 1.68 -0.73; O 77: -1.81 2.47 -2.12; O 120: -1.01 -0.22 -3.60; O 106: -3.13 -1.06 1.82; O 97: 2.05 -2.85 1.60; O 156: 2.33 1.98 2.37", "atoms": [{"line": "O 1s of atom 138", "is": "a hydroxyl's O", "neighbours_(and_how_many_O_each_metal_has)": "Ga at 1.95 Å (5 O), Zn at 2.10 Å (4 O), Zn at 2.10 Å (5 O); H at 1.000 Å", "from_the_defect_Å": 1.0, "in_the_perfect_film": "Ga at 1.80 Å (4 O), Zn at 1.92 Å (4 O), Zn at 1.93 Å (5 O)", "moved_from_there_Å": 0.32, "initial-state_shift_in_r²SCAN_eV": 1.19, "of_which_the_change_from_the_perfect_film_eV": 1.82, "shift_with_the_hole_eV": {"r²SCAN": 1.62, "LAK": 1.74, "HSE06": 1.66}}, {"line": "Ga 2p of atom 47", "is": "the most changed metal within 4 Å", "neighbours": "O at 1.84, 1.85, 1.89, 1.95 and 2.28 Å; nearest metal Ga at 2.90 Å", "from_the_defect_Å": 2.37, "in_the_perfect_film": "O at 1.80, 1.86, 1.88 and 1.89 Å; nearest metal Zn at 2.87 Å", "moved_from_there_Å": 0.25, "initial-state_shift_in_r²SCAN_eV": 0.69, "of_which_the_change_from_the_perfect_film_eV": 0.65, "shift_with_the_hole_eV": {"r²SCAN": 0.67, "LAK": 0.72, "HSE06": 0.7}}], "other_atoms_within_4_Å": {"columns": "the atom (and its neighbours), its distance from the defect in Å, its initial-state shift in r²SCAN, and the change in that from the perfect film, in eV", "rows": ["O 152 (Ga3) 1.75 0.12 0.24", "Zn 50 (4 O) 2.50 0.28 0.53", "O 147 (Ga2Zn) 2.53 0.19 0.19", "O 89 (Ga3) 2.54 0.80 0.09", "Zn 68 (5 O) 2.55 -0.08 0.45", "Ga 37 (5 O) 2.72 0.42 0.13", "Ga 2 (5 O) 2.75 0.07 0.12", "O 136 (GaZn2) 3.12 -0.35 0.09", "O 162 (Ga2Zn2) 3.15 0.43 0.32", "O 100 (Ga4) 3.21 0.67 0.18", "Ga 38 (5 O) 3.36 0.08 0.11", "Ga 13 (4 O) 3.40 0.06 0.03", "O 80 (Ga3) 3.65 -0.20 0.03", "O 77 (GaZn3) 3.73 0.07 0.10", "O 120 (Ga3) 3.75 0.87 0.24", "O 106 (Ga2Zn2) 3.77 0.22 0.06", "O 97 (Ga3) 3.86 0.36 0.04", "O 156 (Ga3) 3.87 0.15 0.23"]}, "initial-state_shifts_in_r²SCAN_of_the_cell's_95_O_other_than_a_hydroxyl's": {"mean_change_from_the_perfect_film_of_the_12_within_4_Å_eV": 0.15, "greatest_eV": {"here": 1.09, "at_the_same_sites_in_the_perfect_film": 0.93}, "number_over_+0.8_eV": {"here": 6, "at_the_same_sites_in_the_perfect_film": 3}}, "rough_addition_to_the_shifts_beside_the_defect_if_it_were_alone,_with_no_background_or_free_carriers,_as_a_point_charge_in_the_film's_calculated_static_permittivity_eV": 0.25, "mean_seconds_for_one_hole_on_16_vCPUs,_with_the_last_two_starting_from_r²SCAN's_orbitals": {"the start in PBEsol": 272, "r²SCAN": 300, "LAK": 305, "HSE06": 3402}, "run_times": ["r²SCAN ground state, with core levels and field gradients, in VASP, 2 runs (168 to 169 atoms): 451 to 718 s each on 16 vCPUs (AMD EPYC, Intel Xeon).", "single points with a core hole in r²SCAN, then LAK, then HSE06, in VASP, 2 runs (169 atoms): 3,922 to 4,639 s each on 16 vCPUs (AMD EPYC).", "LAK ground state, with core levels and field gradients, in VASP (169 atoms): 540 s on 16 vCPUs (AMD EPYC).", "HSE06 ground state, with core levels and field gradients, in VASP (169 atoms): 2,615 s on 16 vCPUs (AMD EPYC)."]}